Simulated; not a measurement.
{"formula": "Hf3TiO8", "space_group": "I-42m", "property": "spin–orbit splittings at the band edges", "method": {"name": "r²SCAN with spin–orbit coupling", "program": "dft", "known_error": "In our tests on 11 semiconductors with no atom heavier than tellurium, r²SCAN's split-off energies were typically 5% under the measured ones (in Carrier and Wei, arXiv:cond-mat/0403409), while its gaps are usually too narrow, and its spin splittings have had only one test against measurement (Sakano et al., arXiv:1205.3005)."}, "notes": ["The bands, and so the gap, were made self-consistent with spin–orbit coupling, with no atom moved.", "Coordinates of k are in the reciprocal axes of the conventional cell.", "The remaining notes are on the crystal's structure and ground state.", "In a wide-gap oxide of Ti, V, Nb, Ta, Mo or W, the gap in r²SCAN is typically 0 to 15% below the measured edge of absorption, by our tests."], "structure": {"cell": {"a": 5.012, "c": 10.408}, "sites": [["Hf", "2a", 0, 0, 0], ["Hf", "4d", 0, 0.5, 0.25], ["Ti", "2b", 0, 0, 0.5], ["O", "8i", 0.208, 0.208, 0.1572], ["O", "8i", 0.2238, 0.2238, 0.4084]], "relaxed_in": "r²SCAN", "starting_structure": "an ordered model of a disordered alloy, made by putting other elements into a structure from the Materials Project or the Crystallography Open Database and relaxing it with the learned potential PET-OMat"}, "values": {"r²SCAN_gap_without_the_coupling_eV": 3.88, "r²SCAN_gap_with_the_coupling_eV": 3.87, "valence_top_at": "zone-boundary point k = (0, 0, 1)", "conduction_bottom_at": "zone-boundary point k = (0.5, 0.5, 0)", "valence_spin_splitting_meV": 0, "valence_spin_splitting_coefficient_α_eV_Å": "under 0.05", "conduction_spin_splitting_meV": 0, "conduction_spin_splitting_coefficient_α_eV_Å": "under 0.05"}, "ground_state": {"method": "r²SCAN", "program": "dft", "energy_above_hull_meV_per_atom": 35, "magnetic_order": "none"}, "notes_on_the_results": {"notes": ["Without the coupling, neither edge is a threefold level that lies clear of the other bands, so no split-off energy is given.", "Spins at the valence edge: the band's two branches lie within 1 meV of each other. Near the zone-boundary point k = (0, 0, 1) they have no splitting that is linear in k, or one with a coefficient under 0.05 eV Å.", "Spins at the conduction edge: the band's two branches lie within 1 meV of each other. Near the zone-boundary point k = (0.5, 0.5, 0) they have no splitting that is linear in k, or one with a coefficient under 0.05 eV Å."]}, "run_times": {"this_property": ["r²SCAN+SOC single point with band energies (12 atoms, 75 k-points, with a search for the band edges over many further k-points): 23 s on 16 vCPUs (AMD EPYC)."]}}